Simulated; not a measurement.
{"formula": "Cs2VW3O12", "space_group": "R-3m", "property": "effective masses", "method": {"name": "r²SCAN+U without spin–orbit coupling or phonons, as the bare bands' conductivity masses, averaged over each edge's carriers at 300 K", "program": "The DFT code and BoltzTraP2 26.3.1"}, "notes": ["A carrier's mass is the harmonic mean over directions.", "The distance to the next band is the least at one k-point, among the states within 0.1 eV of the edge.", "The masses are averaged over magnetic domains.", "A density-of-states mass is that of one band with both spins which would hold as many carriers.", "Spin–orbit coupling on its heavy atoms can change the masses markedly.", "The moments are held in their order, which a real crystal may have lost at 300 K. Another order, even of nearly the same energy, can halve or double a heavy mass.", "These masses can depend strongly on the U, and with the same U two codes differed by a quarter in one of our tests. Real carriers in such a crystal may hop as small polarons, which are left out.", "Coordinates of k are in the reciprocal axes of the conventional cell.", "The remaining notes are on the crystal's structure and ground state.", "r²SCAN+U can choose the wrong magnetic order, or give one to a crystal that really has none.", "A U can give moments to a compound with one d electron that really has none, as it does the metal SrVO₃, and VO₂, whose ions really pair."], "caution": "Some of these results are doubtful; see the notes after them.", "values": {"electron_mass_mₑ": 1.9, "electron_masses_by_direction_mₑ": {"in the ab plane": 2.8, "along c": 1.2}, "electron_density_of_states_mass_mₑ": 1.4, "effective_density_of_conduction_states_at_300_K_per_cm3": 3.9e+19, "conduction_bottom_at": "Γ", "distance_to_the_next_conduction_band_of_its_spin_eV": 0.0, "distance_to_the_conduction_bottom_of_the_other_spin_eV": 0.32, "hole_mass_mₑ": 3.6, "hole_masses_by_direction_mₑ": {"in the ab plane": 4.0, "along c": 3.0}, "hole_density_of_states_mass_mₑ": 1.8, "effective_density_of_valence_states_at_300_K_per_cm3": 5.9e+19, "valence_top_at": "zone-boundary point k = (0, 0, 1.5)", "distance_to_the_next_valence_band_of_its_spin_eV": 1.69, "distance_to_the_valence_top_of_the_other_spin_eV": 1.77}, "structure": {"cell": {"a": 7.274, "c": 17.556}, "sites": [["Cs", "6c", 0, 0, 0.3705], ["V", "3a", 0, 0, 0], ["W", "9d", 0.5, 0, 0.5], ["O", "18h", 0.122, 0.878, 0.9349], ["O", "18h", 0.1234, 0.8766, 0.1894]], "relaxed_in": "r²SCAN+U (U = 1 eV on V and 3 eV on W)", "starting_structure": "a calculated one from the Alexandria database"}, "ground_state": {"method": "r²SCAN+U", "program": "dft", "energy_above_hull_meV_per_atom": 9, "magnetic_order": "ferromagnetic", "kind_of_order_is_decided_in_this_method": false}, "notes_on_the_results": {"notes": ["The gap of these bands, 0.88 eV, is well under HSE06's, 2.20, but HSE06 can overstate the gaps of such compounds, so either may be the nearer.", "The remaining notes are on the crystal's structure and ground state.", "The magnetic order is undecided, since the lowest states are too close to rank with confidence. The spins lie 7.2 Å or more apart and hardly couple, so they would be paramagnetic at all but the lowest temperatures.", "The gap depends on the order: in r²SCAN+U and on the same k-points, another state, with opposed spins and no net moment, has a gap that is 0.12 eV wider."], "on_the_method": {"known_error": "We have no test on magnets or on bands as narrow as its holes', whose masses depend strongly on the functional and the U, and whose real carriers often hop as small polarons."}}, "run_times": {"this_property": ["r²SCAN+U single point with band energies, 5 runs (18 atoms, 180 k-points, spin-polarised): from 27 s (bands at 57 k-points) to 2.0 min (bands at 320 k-points) on 16 vCPUs, summing to 4.7 min.", "BoltzTraP2, band interpolation and Boltzmann transport (18 atoms, 5 bands, 541 irreducible k-points): 7 s on 4 vCPUs (AMD EPYC).", "Together these used 76 vCPU-minutes."]}}